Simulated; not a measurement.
{"series": "A molecule breaks one of a surface atom's bonds (the etchant: H₂O; the proton's relay: none; the surface: Ge(110), with one H on each top Ge atom; the site: 1; the atom's end groups: (OH); the atom's bonds to the solid: 3; the kind of bond: one to the solid)", "what_changes": "the bond", "about": "These values are gathered from the members' own records, and the series may have further members that aren't given here. A pair of members is compared in the methods that have both. The methods disagree on it if two put it in opposite orders, each by more than any stated margin, and it's otherwise too close to tell if one is within that margin. Signs are counted likewise. A percentage is null where the mean size is within the margin. Agreement between methods doesn't show that they're right.", "quantities": [{"quantity": "the adsorption energy, in eV", "methods_and_checks": ["Plane-wave PAW DFT on slabs in VASP 6.6.1, with no zero-point terms. A learned potential proposed the structures, r²SCAN+rVV10 converged them, and any other method is a single point on those. Where 17 saddles from the same search were set against experiments, mostly for small molecules on silicon and metals, r²SCAN+rVV10's energy from the gas was off by 0.38 eV on average (70% of their mean size), and too low in 16. Against seven measured activation energies of eliminations from silanes, halodisilanes and germanes in the gas, r²SCAN+rVV10 with zero-point terms was off by 0.18 eV on average (8%), and missed our mark on the changes between like reactions (0.28 eV off, or about 100% of their mean size). On those molecules ωB97M-V (7%) and CCSD(T) (5%) met our marks. The highest step of one atom's removal didn't predict the measured activation energies of eight whole etches of Si and SiO₂, and missed our mark. Three of those, all by halogens or their atoms, had a stage for which no path to a stable product was found, and the other five were off by 0.8 eV on average (about 80%). These checks, and any counts of repeated searches, are from calculations in our DFT code, another code. The quickest 26 of 28 steps that were searched afresh in both codes had the same sort of outcome, though in one a search found only a part of the path. Their r²SCAN+rVV10 barriers and other energies differed by a mean 0.018 eV (under 2%), and by at most 0.05 eV but for two reaction energies (0.13 and 0.28 eV), whose searches probably found different products. The other 2 weren't compared. RPBE has no dispersion term, so can put a state that dispersion binds, as it does a large adsorbed molecule, far too high. The methods' agreement is therefore also counted without it. A value “on a cluster” is a hybrid's on the slab, corrected to the named method on a cluster that is cut from it, and so isn't independent of that hybrid's."], "members": [{"member": "to *Ge (a back bond)", "note": "Its own record lists a doubt.", "r²SCAN+rVV10": -0.37, "HSE06-D3(BJ)": -0.34, "rev-vdW-DF2": -0.35, "RPBE": -0.11, "ωB97M-V on a cluster": -0.35}, {"member": "to *GeH (a chain bond)", "r²SCAN+rVV10": -0.37, "HSE06-D3(BJ)": -0.34, "rev-vdW-DF2": -0.35, "RPBE": -0.11, "ωB97M-V on a cluster": -0.35}], "agreement": {"margin": 0.03, "all methods but RPBE and ωB97M-V on a cluster": {"on_each_member's_sign": {"agree": 2, "disagree": 0}, "on_each_pair's_order": {"agree": 0, "disagree": 0, "too_close_to_tell": 1}}, "all methods": {"on_each_member's_sign": {"agree": 2, "disagree": 0}, "on_each_pair's_order": {"agree": 0, "disagree": 0, "too_close_to_tell": 1}}, "HSE06-D3(BJ) against r²SCAN+rVV10": {"on_each_member's_sign": {"agree": 2, "disagree": 0}, "on_each_pair's_order": {"agree": 0, "disagree": 0, "too_close_to_tell": 1}, "mean_difference": 0.03, "mean_absolute_difference_as_percent_of_the_mean_size": 8.1, "mean_absolute_difference_in_changes_between_members_as_percent_of_their_mean_size": null}, "rev-vdW-DF2 against r²SCAN+rVV10": {"on_each_member's_sign": {"agree": 2, "disagree": 0}, "on_each_pair's_order": {"agree": 0, "disagree": 0, "too_close_to_tell": 1}, "mean_difference": 0.02, "mean_absolute_difference_as_percent_of_the_mean_size": 5.4, "mean_absolute_difference_in_changes_between_members_as_percent_of_their_mean_size": null}, "RPBE against r²SCAN+rVV10": {"on_each_member's_sign": {"agree": 2, "disagree": 0}, "on_each_pair's_order": {"agree": 0, "disagree": 0, "too_close_to_tell": 1}, "mean_difference": 0.26, "mean_absolute_difference_as_percent_of_the_mean_size": 70.3, "mean_absolute_difference_in_changes_between_members_as_percent_of_their_mean_size": null}, "ωB97M-V on a cluster against r²SCAN+rVV10": {"on_each_member's_sign": {"agree": 2, "disagree": 0}, "on_each_pair's_order": {"agree": 0, "disagree": 0, "too_close_to_tell": 1}, "mean_difference": 0.02, "mean_absolute_difference_as_percent_of_the_mean_size": 5.4, "mean_absolute_difference_in_changes_between_members_as_percent_of_their_mean_size": null}}}, {"quantity": "the reaction energy, in eV", "methods_and_checks": ["Plane-wave PAW DFT on slabs in VASP 6.6.1, with no zero-point terms. A learned potential proposed the structures, r²SCAN+rVV10 converged them, and any other method is a single point on those. Where 17 saddles from the same search were set against experiments, mostly for small molecules on silicon and metals, r²SCAN+rVV10's energy from the gas was off by 0.38 eV on average (70% of their mean size), and too low in 16. Against seven measured activation energies of eliminations from silanes, halodisilanes and germanes in the gas, r²SCAN+rVV10 with zero-point terms was off by 0.18 eV on average (8%), and missed our mark on the changes between like reactions (0.28 eV off, or about 100% of their mean size). On those molecules ωB97M-V (7%) and CCSD(T) (5%) met our marks. The highest step of one atom's removal didn't predict the measured activation energies of eight whole etches of Si and SiO₂, and missed our mark. Three of those, all by halogens or their atoms, had a stage for which no path to a stable product was found, and the other five were off by 0.8 eV on average (about 80%). These checks, and any counts of repeated searches, are from calculations in our DFT code, another code. The quickest 26 of 28 steps that were searched afresh in both codes had the same sort of outcome, though in one a search found only a part of the path. Their r²SCAN+rVV10 barriers and other energies differed by a mean 0.018 eV (under 2%), and by at most 0.05 eV but for two reaction energies (0.13 and 0.28 eV), whose searches probably found different products. The other 2 weren't compared. RPBE has no dispersion term, so can put a state that dispersion binds, as it does a large adsorbed molecule, far too high. The methods' agreement is therefore also counted without it. A value “on a cluster” is a hybrid's on the slab, corrected to the named method on a cluster that is cut from it, and so isn't independent of that hybrid's."], "members": [{"member": "to *Ge (a back bond)", "note": "Its own record lists a doubt.", "r²SCAN+rVV10": 0.3, "HSE06-D3(BJ)": 0.46, "rev-vdW-DF2": 0.31, "RPBE": 0.54, "ωB97M-V on a cluster": 0.35}, {"member": "to *GeH (a chain bond)", "r²SCAN+rVV10": 0.84, "HSE06-D3(BJ)": 0.98, "rev-vdW-DF2": 0.93, "RPBE": 1.52, "ωB97M-V on a cluster": 0.84}], "agreement": {"margin": 0.03, "all methods but RPBE and ωB97M-V on a cluster": {"on_each_member's_sign": {"agree": 2, "disagree": 0}, "on_each_pair's_order": {"agree": 1, "disagree": 0}}, "all methods": {"on_each_member's_sign": {"agree": 2, "disagree": 0}, "on_each_pair's_order": {"agree": 1, "disagree": 0}}, "HSE06-D3(BJ) against r²SCAN+rVV10": {"on_each_member's_sign": {"agree": 2, "disagree": 0}, "on_each_pair's_order": {"agree": 1, "disagree": 0}, "mean_difference": 0.15, "mean_absolute_difference_as_percent_of_the_mean_size": 26.3, "mean_absolute_difference_in_changes_between_members_as_percent_of_their_mean_size": 3.7}, "rev-vdW-DF2 against r²SCAN+rVV10": {"on_each_member's_sign": {"agree": 2, "disagree": 0}, "on_each_pair's_order": {"agree": 1, "disagree": 0}, "mean_difference": 0.05, "mean_absolute_difference_as_percent_of_the_mean_size": 8.8, "mean_absolute_difference_in_changes_between_members_as_percent_of_their_mean_size": 14.8}, "RPBE against r²SCAN+rVV10": {"on_each_member's_sign": {"agree": 2, "disagree": 0}, "on_each_pair's_order": {"agree": 1, "disagree": 0}, "mean_difference": 0.46, "mean_absolute_difference_as_percent_of_the_mean_size": 80.7, "mean_absolute_difference_in_changes_between_members_as_percent_of_their_mean_size": 81.5}, "ωB97M-V on a cluster against r²SCAN+rVV10": {"on_each_member's_sign": {"agree": 2, "disagree": 0}, "on_each_pair's_order": {"agree": 1, "disagree": 0}, "mean_difference": 0.025, "mean_absolute_difference_as_percent_of_the_mean_size": 4.4, "mean_absolute_difference_in_changes_between_members_as_percent_of_their_mean_size": 9.3}}}]}